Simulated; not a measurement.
{"formula": "TaAl3", "space_group": "I4/mmm", "property": "phonon-limited electrical resistivity", "method": {"name": "An attempt at harmonic phonons and their coupling to the electrons by linear response in PBEsol, with spin–orbit coupling, and then at the Boltzmann equation, whose result our own script scales to the converged plasma energy", "program": "dft"}, "notes": ["The second relaxation has no spin–orbit coupling.", "It's in PBEsol since we don't run r²SCAN's linear response with spin–orbit coupling."], "caution": "Some of these results are doubtful; see the notes after them.", "values": {"resistivity_300K_microohm_cm": null}, "structure": {"cell": {"a": 3.836, "c": 8.505}, "sites": [["Ta", "2a", 0, 0, 0], ["Al", "2b", 0, 0, 0.5], ["Al", "4d", 0, 0.5, 0.25]], "relaxed_in": "r²SCAN", "starting_structure": "a measured one from the Crystallography Open Database"}, "ground_state": {"method": "r²SCAN", "program": "dft", "energy_above_hull_meV_per_atom": 0, "magnetic_order": "none"}, "notes_on_the_results": {"notes": ["No value is given. Its Fermi surface has features that are too fine for the mesh. There were 2 runs, in which the phonons' mesh, the k-points and the Fermi surface's mesh stood for supercells of the following widths. At 14, 41 and 110 Å, the Fermi surface wasn't well resolved, and λ was 0.15. At 14, 41 and 165 Å, the same happened. No larger mesh was tried, by our limits on a calculation's memory and time.", "The run's numbers follow all the same. They may be far off.", "The DFT code relaxed the crystal again in PBEsol, where its volume is 0.4% smaller. Linear response gave its harmonic phonons and their coupling to the electrons, with spin–orbit coupling, on a mesh that stands for a supercell 14 Å wide. The electrons' smearing of 0.4 eV, with which the phonons were calculated, can hide a weak charge-density wave. For the sums over the Fermi surface, the phonons and their coupling were interpolated onto a much denser mesh.", "By the Boltzmann equation, phonons give a perfect crystal 31.7 μΩ cm at 300 K, as the inverse of its mean conductivity. It is 28.9 in the plane of a and b, and 39.7 along c.", "Carriers, in PBEsol: a plasma energy of 1.57 eV, 0.21 states per eV per atom at the Fermi level, and a root mean square speed of 0.26 × 10⁶ m/s. The plasma energy is a root mean square over directions. It is 1.62 in the plane of a and b, and 1.47 along c. The density of states is averaged over much less than 0.1 eV, and a mean over that range differs from it.", "Scattering: λ = 0.15, and λ_tr = 0.15 with each collision counted by how much it turns the current. Half of λ_tr comes from phonons under 31.3 meV. The lifetime, by Drude's formula, is 62.3 fs.", "In μΩ cm, the resistivity is 1207 λ_tr over the square of the plasma energy in eV, times 0.89 for how fully 300 K excites the phonons, and times 0.50 for the rest: the current favours the states that scatter least, and the bands change within kT of the Fermi level. With only the temperature and the phonons' excitation changed, as in Ziman's formula, it rises by 0.408% per K at 300 K, and falls to 2.94 μΩ cm at 77 K, where that formula errs high. Half of the resistivity at 77 K comes from phonons under 17.4 meV.", "The mean free path, weighted by the current, is 30.0 nm. A square wire 8 nm wide along c, the best of three directions at right angles, would have 110 μΩ cm, if its walls scatter every electron diffusely. Wires in other directions may differ: in our two tests on cubic metals, they gave up to 7% more in NiAl, and about twice as much in ReO₃.", "By Drude's formula, the resistivity is scaled from the plasma energy on the Fermi surface's mesh to the converged one. The mean free path isn't scaled, and its change with the mesh isn't given. With an eighth of the points on the mesh for the Fermi surface, the resistivity comes out 2% higher, and the wire's differs by under 1%. The density of states on the mesh for the Fermi surface is 50% above the converged one, so λ is probably about as much too high. The figure that is given for the states at the Fermi level is the converged one, and not the mesh's. These numbers are from the run at 14, 41 and 165 Å. At q = (0.5, 0, 0.5) in the reciprocal axes of the cell that is given, where a distortion would double the primitive cell, the phonons are merely interpolated, so an instability there could be missed."], "on_the_method": {"known_error": "In our tests on 16 heavy metals it gave 0.6 to 1.3 times the measured resistivities, and typically 0.85 times. Those runs had passed the checks that this one failed."}}, "run_times": {"this_property": ["PBEsol single point (4 atoms, 147 k-points): 3 s on 4 vCPUs (AMD EPYC 9R45).", "PBEsol relaxation, 2 runs (4 atoms, 5 steps): 6 s (600 k-points) and 9 s (3,456 k-points) on 4 vCPUs (Intel Xeon).", "PBEsol+SOC DFPT electron–phonon coupling with its ground state, Boltzmann resistivity and Eliashberg equations, 2 runs (4 atoms, 864 k-points, 32-point q-mesh): 51 min (55,296-point fine k- and q-mesh) and 52 min (16,384-point fine k- and q-mesh) on 60 vCPUs (AMD EPYC).", "Together these used 102 vCPU-hours."]}}